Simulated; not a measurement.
{"formula": "MgZrWO6", "space_group": "P4_2nm", "property": "large polarons", "method": {"name": "r²SCAN, by Fröhlich's model and Feynman's solution of it, from the band masses, the Born charges and the vibrations at Γ", "program": "dft", "known_error": "In our tests on six simple semiconductors and halides, the electrons' coupling lay within 20% of the value that follows from measurements in five (listed by Devreese, arXiv:cond-mat/0004497) and was half of it in CuCl (whose measured phonon we took from memory), and holes, edges of d or f bands and compounds of Pb, Bi or Po weren't tested."}, "notes": ["Spin–orbit coupling is left out. Where an edge is made of the levels of W, other than s levels, it can change that carrier's mass severalfold, and the other values change with the mass.", "Masses are in electron masses, at the polar phonons' energy from each band edge, and α is the Fröhlich coupling. The model leaves out short-range forces, which can trap a carrier whatever its α.", "The remaining notes are on the crystal's structure and ground state.", "The gap in r²SCAN is typically 20 to 30% too narrow, by our tests."], "caution": "Some of these results are doubtful; see the notes after them.", "structure": {"cell": {"a": 4.75, "c": 9.275}, "sites": [["Mg", "2a", 0, 0, 0], ["Zr", "2a", 0, 0, 0.3316], ["W", "2a", 0, 0, 0.667], ["O", "4c", 0.1906, 0.1906, 0.5149], ["O", "4c", 0.1908, 0.1908, 0.8217], ["O", "4c", 0.2126, 0.2126, 0.1691]], "relaxed_in": "r²SCAN", "starting_structure": "a calculated one from the Alexandria database"}, "values": {"electron_frohlich_coupling": 5.14, "electron_polaron_binding_meV": 421, "electron_polaron_mass_m_e": null, "hole_frohlich_coupling": 3.61, "hole_polaron_binding_meV": 292, "hole_polaron_mass_m_e": 4.8, "mean_longitudinal_polar_phonon_meV": 77}, "ground_state": {"method": "r²SCAN", "program": "dft", "energy_above_hull_meV_per_atom": 73, "magnetic_order": "none"}, "notes_on_the_results": {"notes": ["ε∞ is 4.86 and ε₀ is 39.4, and 1/ε∞ − 1/ε₀, as a mean over directions, is 0.180. The longitudinal polar modes that screen most lie between 49 and 100 meV.", "Electrons, at Γ: the conductivity mass is 2.5, and α uses ⟨√m⟩² = 4.0. Summed over the polar modes, α is 5.14, and with a mean phonon of 76 meV the length √(ħ/2mω) is 3.5 Å. The polaron is bound by 421 meV, and its mass is 18. With the band's anisotropy, the coupling adds to the polaron's mass, to first order, as α = 7.53 would in a round band. By direction and band, the masses run from about 1.1 to 19 or more, so one mass stands for them only roughly. The polaron's mass counts as no value, since at so strong a coupling it rises steeply with any error in α, and the carrier may trap itself. The conductivity mass and the polaron's mass are unsure, since they depend on how the band is interpolated and averaged between the calculated directions.", "Holes, at Γ: the conductivity mass is 2.1, and α uses ⟨√m⟩² = 2.1. Summed over the polar modes, α is 3.61, and with a mean phonon of 77 meV the length √(ħ/2mω) is 4.9 Å. The polaron is bound by 292 meV, and its mass is 4.8. So heavy a carrier, with so short a length, may really be a small polaron, which this model doesn't describe.", "Each band within 0.12 eV of an edge is calculated out to 0.4 Å⁻¹ from it, and interpolated smoothly between the calculated directions. The conductivity mass is from the carriers' mean squared speed in those bands, by Boltzmann's weights. Their kT is set to two fifths of the phonons' energy, so that a parabolic band's current would be carried at that energy.", "For the coupling and the range of masses, a band is taken as a parabola in each direction, which understates α and the polaron's mass where it flattens further out. Where it doesn't reach the phonons' energy, the parabola is fitted where it comes nearest to that, and is rough. In the coupling, a split-off band counts by its Boltzmann factor at 300 K, or is left out if it's over 0.04 eV away and flat in some direction. A polaron's mass is the conductivity mass times the factor that Feynman's whole solution gives for the ellipsoid that best fits its band."]}, "run_times": {"this_property": ["r²SCAN DFPT Γ-point phonons, permittivity and Born charges with their ground state (18 atoms, 64 k-points, further k-points of its own for the field's response): 26 s on 16 vCPUs (AMD EPYC).", "r²SCAN single point with band energies (18 atoms, 75 k-points, bands at 49 k-points): 28 s on 4 vCPUs (Intel Xeon).", "Together these used 8.8 vCPU-minutes."]}}